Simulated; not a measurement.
{"property": "adsorption energy", "adsorbate": "SiH2(NEt2)2", "adsorbate_name": "bis(diethylamino)silane", "adsorbate_formula": "C8H22N2Si", "surface": "bare NiSi(010), in the setting Pnma, whose b is the shortest axis", "series": ["Adsorption of the disubstituted silanes, SiH2X2, on bare NiSi(010), in the setting Pnma, whose b is the shortest axis, changing the group X", "Adsorption of SiH2(NEt2)2 on bare silicides and aluminides, changing the compound"], "definition": "The energy of the slab with one adsorbate, less those of the relaxed clean slab and the free adsorbate, so that a negative one means binding. It has no zero-point, thermal or spin–orbit term.", "method": "Plane-wave PAW DFT, with a dipole correction and Gaussian smearing of 0.2 eV, extrapolated to none. r²SCAN+rVV10 relaxed the slabs at a cutoff of 570 eV with a shifted 2×2 mesh. rev-vdW-DF2 and vdW-DF2 each relaxed the lowest structure and its references again, with no search of its own (so a looser form may be lower in it) and with the slab scaled to its own lattice, at 510 eV (570 for vdW-DF2). The free adsorbate is in a box, at Γ with 0.01 eV of smearing, relaxed from a conformer that the learned potential OrbMol chose. The DFT code's cutoffs are the middle of a smooth edge, and its single points have its search for lower electronic states. The slab's runs have no spin.", "slab": "The slab was cut from the bulk crystal, with 5 atomic layers. The lowest 2 are held at the bulk's places. Its pattern was then repeated in a wider cell. Its cell has 80 Ni and 80 Si, and one adsorbate on one side, which is 0.44 per nm².", "search": "The learned potential PET-MAD with D3 and another learned potential proposed poses from 240 starts and 48 further moves. DFT took a few steps in 10 trials, and went on to relax 4. The search was for the whole molecule, and didn't look for its reactions, whose products may lie much lower. Starts were put in contact, so a barrier may lie between the gas and a structure here.", "known_errors": "This sort of face wasn't checked against measurements. On others r²SCAN+rVV10 mostly bound small adsorbates too strongly, with mean errors of 23% for atoms, radicals and CO on bare metals, 31% for other molecules there and 41% on bare conducting compounds. Against the RPA on its own structures, on Cu, Ru, Mo and TiN, r²SCAN+rVV10 bound molecules more strongly by 0.42 eV on average (44%, in 38 cases), and atoms and radicals by 0.45 eV (12%, in 17). rev-vdW-DF2 did so by 21% and 13%. In 70 random cases, two searches that were at least as thorough as this one differed by over 0.05 eV in five (by up to 1.2 eV, or about 50%), and in a sixth only one of them found a minimum with the molecule whole. So a lower structure is missed in a few per cent or more. In 25 cases, 1.3 to 2 times the area moved the energy by 0.02 eV on average (1%), and 0.19 at most. On ten metallic faces two more held layers moved CO's and O's energies by 0.06 eV on average (2%), and by 0.13 at most.", "notes": ["This five-layer slab takes a (1×2) distortion of up to 0.5 Å, which is calculated and not a measured one, and an adsorbate can change it.", "The energies here count from a higher, metastable form."], "adsorption_energy_eV": {"r²SCAN+rVV10": -2.6, "rev-vdW-DF2": -2.26, "vdW-DF2": -0.59}, "agreement": "The 3 functionals agree on the sign. They span 2.01 eV, or 77% of r²SCAN+rVV10's value.", "log10_of_the_desorption_rate_per_s": {"about": "Only an estimate, which takes the binding energy for the barrier. Its prefactor of 1e16 per second is assumed, and could be off by two or three powers of ten. Each 0.1 eV of error in the energy is about another, and r²SCAN+rVV10 mostly binds too strongly, so the true rate is probably higher, and may lie outside the range. A reaction may come first.", "150 °C": {"r²SCAN+rVV10": -15, "range_over_the_functionals": [-15, 9]}, "300 °C": {"r²SCAN+rVV10": -7, "range_over_the_functionals": [-7, 11]}}, "in_r²SCAN+rVV10": {"geometry": {"about": "A bond here is a distance within 0.4 Å of the sum of two covalent radii, or 0.3 Å with H.", "binding": "Its Si is bonded to 2 Ni of the surface; 2 of its H are each bonded to 1 Ni of the surface; 1 of its N is bonded to 1 Si of the surface.", "bonds_to_the_surface": {"adsorbate Si (which had bonds to 2 H and 2 N) to surface Ni": {"ang": [2.23, 2.29], "bond_index_ICOBI": [0.29, 0.26]}, "adsorbate H (which had bonds to 1 Si) to surface Ni": {"ang": [1.58, 1.62], "bond_index_ICOBI": [0.2, 0.17]}, "adsorbate N (which had bonds to 2 C and 1 Si) to surface Si": {"ang": [1.95], "bond_index_ICOBI": [0.6]}}, "height_of_its_lowest_Si_over_the_outermost_Ni_and_Si_ang": 2.01, "its_most_changed_bonds_free_and_adsorbed_ang": {"Si–N": [[1.713, 1.912], [1.711, 1.7]], "Si–H": [[1.491, 1.687], [1.489, 1.64]], "C–N": [[1.457, 1.504], [1.455, 1.494], [1.458, 1.47], [1.455, 1.467]]}, "angles_free_and_adsorbed_deg": {"at its bonded N": [[116.0, 119.4, 124.5], [111.2, 111.4, 115.7]]}, "largest_move_in_the_slab_but_for_H_ang": {"Ni": 0.31}, "shortest_distance_to_its_periodic_images_ang": 7.86}, "parts_of_the_energy_eV": {"straining_the_slab": 0.47, "straining_the_adsorbate": 1.84, "joining_the_two_in_those_shapes": -4.91}, "rVV10's_term_within_the_whole_eV": -0.87, "bader_charges_e": {"net_on_the_adsorbate's_atoms": -0.18, "at_its_closest_bonds_before_and_after": {"adsorbate Si (which had bonds to 2 H and 2 N)": [3.02, 2.51], "adsorbate H (which had bonds to 1 Si)": [-0.72, -0.53], "surface Ni": [-0.53, -0.47], "adsorbate N (which had bonds to 2 C and 1 Si)": [-1.55, -1.6]}}, "dipole_of_the_free_adsorbate_debye": 1.08, "work_function_clean_and_covered_eV": [4.8, 3.91], "d_band_centre_of_the_clean_site_from_the_fermi_level_eV": {"Ni": -1.97}, "other_relaxed_structures": [{"binding": "Its Si is bonded to 2 Ni of the surface; 2 of its H are each bonded to 1 Ni of the surface; 1 of its N is bonded to 1 Si of the surface. Within the slab 8 Ni–Si bonds opened and 8 Ni–Si bonds formed.", "closest_bonds": ["adsorbate Si (which had bonds to 2 H and 2 N) to surface Ni, 2.22 Å", "adsorbate Si (which had bonds to 2 H and 2 N) to surface Ni, 2.29 Å"], "energy_from_the_same_zero_eV": -2.42}, {"binding": "Its Si is bonded to 2 Ni and 2 Si of the surface; 1 of its H is bonded to 1 Ni of the surface; 2 of its N are each bonded to 1 Si of the surface.", "closest_bonds": ["adsorbate Si (which had bonds to 2 H and 2 N) to surface Ni, 2.30 Å", "adsorbate Si (which had bonds to 2 H and 2 N) to surface Ni, 2.41 Å"], "energy_from_the_same_zero_eV": -2.37}, {"binding": "It is split into C8H21N2Si (bonded to the surface's Ni and Si) and H (bonded to the surface's Si). Within the adsorbate 1 Si–H bond opened.", "energy_from_the_same_zero_eV": -2.25}], "structure": {"about": "In Å, from the slab's nearest atom, with z along the outward normal.", "cell_ang": [[15.057, 0.0, 0.0], [-1.294, 15.001, 0.0], [0.0, 0.0, 31.0]], "adsorbate": ["Si -0.95 -0.85 1.83", "H -2.41 -1.56 1.60", "H 0.49 -0.02 1.51", "C -3.62 0.71 3.60", "C -2.53 -0.25 4.05", "N -1.25 -0.12 3.34", "C -0.24 0.73 3.99", "C -0.60 2.21 4.05", "H -3.29 1.75 3.62", "H -3.93 0.49 2.58", "H -4.50 0.61 4.24", "H -2.32 -0.11 5.12", "H -2.90 -1.27 3.94", "H -0.07 0.34 5.00", "H 0.70 0.62 3.45", "H -1.47 2.39 4.68", "H -0.81 2.59 3.05", "H 0.24 2.77 4.46", "C -1.13 -3.72 3.77", "C -0.81 -3.70 2.29", "N -0.02 -2.52 1.85", "C 1.28 -2.41 2.61", "C 2.08 -3.69 2.69", "H -1.64 -2.81 4.09", "H -0.24 -3.85 4.39", "H -1.80 -4.56 3.97", "H -0.27 -4.60 2.00", "H -1.74 -3.70 1.71", "H 1.86 -1.63 2.12", "H 1.03 -2.05 3.61", "H 1.59 -4.46 3.30", "H 2.26 -4.11 1.69", "H 3.05 -3.47 3.13"], "nearest_atoms_of_the_slab": ["Ni 0.00 0.00 0.00", "Ni -2.29 -1.27 0.01", "Si 0.13 -2.30 -0.08", "Ni 2.51 -5.67 -0.18", "Ni -3.35 -3.73 -0.22", "Si 0.31 -5.97 -0.20", "Si -3.62 0.92 -0.20", "Si -4.58 -1.74 -0.24", "Si 3.76 -2.18 -0.15", "Ni 1.23 2.33 -0.27", "Ni 4.76 -4.32 -0.25", "Si -1.08 2.12 -0.24", "Si -1.65 -3.18 -1.55", "Si 1.69 0.48 -1.59", "Si 2.90 -3.98 -1.61", "Si -3.45 -5.96 -0.15", "Ni -5.72 1.88 -0.19", "Ni 1.88 -1.79 -1.49", "Ni 0.60 -4.06 -1.53", "Ni -1.58 -5.51 -1.53", "Si 3.44 1.53 -0.18", "Si -1.29 -0.08 -1.83", "Si -0.13 4.62 -0.19"]}}, "as_the_other_functionals_relaxed_it": {"rev-vdW-DF2": {"lattice_longer_by_percent": 0.9, "bond_from_its_Si_to_Ni_ang": 2.25}, "vdW-DF2": {"lattice_longer_by_percent": 4.0, "binding": "Its Si is bonded to 2 Ni of the surface; 1 of its H is bonded to 1 Ni of the surface; 1 of its N is bonded to 1 Si of the surface.", "bond_from_its_Si_to_Ni_ang": 2.29, "clean_slab's_largest_move_from_r²SCAN+rVV10's_scaled_one_ang": 0.5}}, "orbital_levels_from_the_vacuum_eV": {"about": "An empty level within 1.2 eV of the vacuum is left out.", "r²SCAN+rVV10": {"free_adsorbate": {"highest_filled": -4.99}}}, "runs_below": "They are those on the slab with its adsorbate, and any that ran out of memory. The references' had like inputs, and are left out with their warnings. The first steps were stopped after six on purpose, which the DFT code can call a failure.", "run_times": ["relaxations with a learned potential, and not DFT (193 atoms): 53 s on one shared H100.", "search for poses with the learned potential PET-MAD-S 1.6.0 and D3 (193 atoms): 1,938 s on 16 vCPUs (Intel Xeon).", "r²SCAN+rVV10 first steps from several poses in the DFT code, 3 runs (193 atoms): 951 to 2,902 s each on 16 vCPUs (AMD EPYC, Intel Xeon).", "r²SCAN+rVV10 relaxation, 4 runs (193 atoms): 240 to 1,421 s each on 16 vCPUs (AMD EPYC, Intel Xeon).", "r²SCAN+rVV10 single point, 4 runs (193 atoms): 441 to 1,927 s each on 16 vCPUs (AMD EPYC, Intel Xeon).", "rev-vdW-DF2 relaxation (193 atoms): 4,433 s on 16 vCPUs (Intel Xeon).", "rev-vdW-DF2 single point (193 atoms): 849 s on 16 vCPUs (Intel Xeon).", "vdW-DF2 relaxation (193 atoms): 1,634 s on 16 vCPUs (AMD EPYC).", "vdW-DF2 single point (193 atoms): 199 s on 16 vCPUs (Intel Xeon)."]}